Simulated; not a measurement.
{"formula": "NaVO2", "space_group": "C2/m", "property": "electric field gradients and quadrupole couplings", "method": {"name": "r²SCAN+U (U = 1 eV on V)", "program": "dft", "known_error": "In our tests on 74 crystals, none a known magnet or with a U, 83 quadrupole couplings lay typically 10% from the measured ones, but small ones can be far off, and in four salts with nearly degenerate d orbitals Fe's Mössbauer splittings were mostly 1.6 to 3 times too large."}, "notes": ["The gradients are for atoms at rest. Vzz is the tensor's principal value of largest size. A coupling is the size of eQVzz/h, for the isotope's tabulated quadrupole moment Q (Stone, IAEA, INDC(NDS)-0833, 2021).", "The gradients are those of the magnetic state, whose order, uneven filling of the orbitals or slight distortion can give a site a gradient or an asymmetry that the structure's symmetry forbids. Where it makes a site's atoms differ, the largest is given. An NQR line leaves out the hyperfine field of that order, which would split it.", "The remaining notes are on the crystal's structure and ground state.", "In our tests on oxides, the gap in r²SCAN with a U missed measured ones by 0.5 eV on average, and was about as often too wide as too narrow.", "r²SCAN+U can choose the wrong magnetic order, or give one to a crystal that really has none.", "With a U, an order of the d orbitals can distort a crystal far more than it really does."], "caution": "Some of these results are doubtful; see the notes after them.", "values": {"sites": {"Na": {"Vzz_1e21_V_per_m2": -1.23, "asymmetry": 0.17, "Vzz_axis": "at 47° to its shortest bond (to O)", "isotope": "23Na", "quadrupole_coupling_size_MHz": 3.1, "highest_NQR_line_MHz": 1.56}, "V": {"Vzz_1e21_V_per_m2": -6.4, "asymmetry": 0.91, "isotope": "51V", "quadrupole_coupling_size_MHz": 8.05, "highest_NQR_line_MHz": 1.57}, "O": {"Vzz_1e21_V_per_m2": -0.72, "asymmetry": 0.23, "isotope": "17O", "quadrupole_coupling_size_MHz": 0.448, "highest_NQR_line_MHz": 0.133}}}, "structure": {"cell": {"a": 5.27, "b": 2.971, "c": 5.637, "beta": 108.67}, "sites": [["Na", "2a", 0, 0, 0], ["V", "2d", 0, 0.5, 0.5], ["O", "4i", 0.2288, 0, 0.7028]], "relaxed_in": "r²SCAN+U (U = 1 eV on V)", "starting_structure": "a calculated one from the Materials Project"}, "ground_state": {"method": "r²SCAN+U", "program": "dft", "energy_above_hull_meV_per_atom": 0, "magnetic_order": "antiferromagnetic", "kind_of_order_is_decided_in_this_method": false}, "notes_on_the_results": {"notes": ["Where the asymmetry is near 1, Vzz's sign and axis say little.", "The remaining notes are on the crystal's structure and ground state.", "The crystal's structure is within 0.1 Å of space group R-3m.", "The crystal's relaxation began in space group R-3m with 4 atoms in the primitive cell, and didn't keep that symmetry.", "The magnetic order is undecided, since the states that were compared may fill their orbitals differently.", "The electrons with a U may settle in several states, and this is the lowest that a search found in this cell."]}, "run_times": {"this_property": ["r²SCAN+U single point with electric field gradients (8 atoms, 540 k-points, spin-polarised): 12 s on 16 vCPUs (AMD EPYC)."]}}